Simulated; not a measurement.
{"formula": "RbDy2Cl7", "space_group": "Pnma", "property": "Bader charges", "method": {"name": "r²SCAN+rVV10, with Bader's analysis of the density", "program": "our DFT code", "known_error": "In our tests on ten compounds of lanthanides with 4f in the core, our DFT code's charge on the lanthanide was 0.03 to 0.08 e higher than VASP's, and no other element's differed by more."}, "notes": ["A Bader charge is not an oxidation state: in a salt it's usually smaller, and in an alloy it also counts how the atoms share the space.", "Our own script averages the atoms' charges, and gives any maximum of the density on a bond between two like atoms of a non-metal or metalloid to those atoms.", "The remaining notes are on the crystal's structure and ground state.", "Dy is calculated as trivalent, with its 4f electrons held in the core, so their moment and levels are left out. Its PAW file is pslibrary's, regenerated with an added f projector that was set by agreement with VASP.", "The gap in r²SCAN+rVV10 is usually too narrow, but the 4f levels that are left out, above all Pr's and Tb's, can really lie inside a wide gap, and make the real one narrower still."], "values": {"mean_charges_e": {"Rb": 0.89, "Dy": 2.13, "Cl": -0.73}, "mean_basin_volumes_Å3": {"Rb": 27.9, "Dy": 15.0, "Cl": 30.5}}, "structure": {"cell": {"a": 12.595, "b": 6.89, "c": 12.582}, "sites": [["Rb", "4c", 0.0488, 0.25, 0.1914], ["Dy", "4c", 0.2339, 0.25, 0.5366], ["Dy", "4c", 0.2496, 0.25, 0.8391], ["Cl", "4c", 0.3992, 0.25, 0.684], ["Cl", "8d", 0.1137, 0.0096, 0.4177], ["Cl", "8d", 0.1285, 0.0095, 0.9575], ["Cl", "8d", 0.1722, 0.0038, 0.6901]], "relaxed_in": "r²SCAN+rVV10", "starting_structure": "a measured one from the Crystallography Open Database"}, "ground_state": {"method": "r²SCAN+rVV10", "program": "our DFT code", "energy_above_hull_meV_per_atom": 0, "magnetic_order_without_4f_moments": "none"}, "run_times": {"this_property": ["Our DFT code, r²SCAN+rVV10 single point with Bader charges (40 atoms, 54 k-points): 41 s on 16 vCPUs (AMD EPYC)."]}}